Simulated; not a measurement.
{"title": "Diffusion of Li through ZrB₂, by Zr vacancies", "series": ["Guests in ZrB₂, on the Zr site", "Li in conducting borides, oxides and phosphides, on a metal's site"], "method": "Plane-wave PAW DFT in our DFT code, in a neutral periodic cell of the ideal crystal, of fixed size, at 0 K, with no zero-point energy or spin–orbit coupling. The learned potential PET-OMat-S 1.0 proposed starting structures, and gives none of the values. r²SCAN relaxed them with quicker settings: a 2×2×2 k-mesh, a smearing of 0.2 eV, coarser grids, larger cores for a host's late metals, and plane waves that fade out around 390 eV. r²SCAN's energies are single points at those structures, on a 5×5×5 mesh (interpolated from a coarser one) with that cutoff at 390 eV and a search for lower electronic and magnetic states, and are extrapolated from a smearing of 0.1 eV to none. PBEsol, RPBE and optB86b-vdW gave single points on the coarse mesh, with spin only where r²SCAN has moments and with those structures stretched to each one's own lattice, and take r²SCAN's correction for the mesh.", "search": "The potential found 10 forms and tried 62 paths between them. r²SCAN then made 11 relaxations, screened the saddles that could matter by single points, and made 3 climbing-image elastic bands, from bent starts. No saddle's vibrations were calculated. The search allows one vacancy, within 5.8 Å of the guest, and at most one host atom on a wrong site, so it leaves out clusters of vacancies. This is diffusion through the perfect lattice, while in a real film grain boundaries are often much faster.", "definitions": "The migration barrier is the highest saddle of the lowest path found on which the guest can travel without end, over the defect's lowest form. The pair has to travel as a whole, so the vacancy must also get round the guest, or leave it and come back. A binding energy is positive where the two attract. The activation energies are the highest saddle over the lone guest on its site, with and without the cost of making the vacancy, and hold at low temperature while few guests are paired. But where a vacancy costs less than the binding energy, most guests on these sites are paired in equilibrium, so the one with equilibrium vacancies counts from the pair, and equals the migration barrier. Clusters aren't allowed for. A guest that prefers another sort of site has to pay that difference too. A removed host atom goes to a reservoir at either of two limits. Each is where the host meets that pure element (hexagonal close-packed Zr; α-rhombohedral B) or, if that comes first, where the other element's vacancies cost nothing. Each method has its own limits, which are named as in r²SCAN. These are outer bounds, which ignore antisites, the host's other compounds and any that the guest would form. A relaxation volume is by how much the defect would swell the crystal at a fixed shape (which the bulk modulus also assumes), and directions are on the conventional cell's three axes.", "known_errors": "Against measurements, the main method's activation energies with equilibrium vacancies, taken at a pure element's chemical potential or midway between the two and not at these records' narrower limits, were 51% off on average (2.25 eV, and at worst 101% too high, for Mo in MoSi₂) for 10 cases in TiC, ZrC, NbC, NiAl, MoSi₂, TiSi₂, CoSi₂ and TiN, and 9 were too high. That misses our mark for the values. The other functionals erred alike. The cell's size and the search's limits explain a part. The rest, which wasn't tested, is probably that real samples are off stoichiometry, and diffuse by clusters of defects or along boundaries. So diffusion in a real film may be many decades faster. The barrier wasn't checked apart from the other terms. In tests, a final mesh 1.6 times as dense moved 9 barriers by 0.01 eV on average (0.4% of their size, and 0.03 eV at most), and 21 vacancies' formation energies by 0.03 eV on average (1.4% of their size, and 0.13 eV at most). Cells of twice the size moved 14 barriers by 0.09 eV on average (3.0% of their size, and 0.39 eV at most), and 12 vacancies' formation energies by 0.07 eV on average (2.3% of their size, and 0.29 eV at most). VASP in our DFT code's place moved 7 barriers by 0.01 eV on average (0.3% of their size, and 0.02 eV at most), and 4 vacancies' formation energies by 0.01 eV on average (0.3% of their size, and 0.02 eV at most). The search can miss a lower path or form. Of 53 routes that a test searched again, twice as hard and with other potentials, 4 ended with a saddle or a resting form over 0.1 eV lower, and 2 with one that much higher, by up to 23% of the barrier. Binding energies are less sure in proportion. The denser mesh moved 7 of them by 0.03 eV on average (9% of their size, and 0.06 eV at most), and the larger cells moved 10 by 0.04 eV (10%, and 0.14 eV at most).", "doubts": ["Some of these results are doubtful; see the notes after them."], "host": {"name": "ZrB₂", "structure": "AlB₂ type", "space_group": "P6/mmm (191)", "r²SCAN lattice constants, Å": [3.168, 3.168, 3.551], "r²SCAN bulk modulus, GPa": 243, "supercell": "192 sites, at least 12.67 Å from their images", "formation energy, eV per atom": {"r²SCAN": -1.07, "PBEsol": -1.08, "RPBE": -1.0, "optB86b-vdW": -1.05}, "r²SCAN mean Bader charges, e": {"Zr": 1.65, "B": -0.83}, "r²SCAN chemical potentials, in eV from the pure elements'": {"Zr-rich": {"Zr": 0.0, "B": -1.6}, "B-rich": {"Zr": -3.2, "B": 0.0}}}, "values": {"migration barrier, eV": {"r²SCAN": 4.41, "PBEsol": 4.57, "RPBE": 4.32, "optB86b-vdW": 4.43}, "vacancy's formation energy, eV": {"against pure Zr": {"r²SCAN": 5.22, "PBEsol": 5.71, "RPBE": 5.01, "optB86b-vdW": 5.39}, "Zr-rich": {"r²SCAN": 5.22, "PBEsol": 5.71, "RPBE": 5.01, "optB86b-vdW": 5.39}, "B-rich": {"r²SCAN": 2.02, "PBEsol": 2.47, "RPBE": 2.02, "optB86b-vdW": 2.24}}, "activation energy with equilibrium vacancies, eV": {"Zr-rich": {"r²SCAN": 10.16, "PBEsol": 10.77, "RPBE": 9.78, "optB86b-vdW": 10.29}, "B-rich": {"r²SCAN": 6.96, "PBEsol": 7.53, "RPBE": 6.79, "optB86b-vdW": 7.13}}, "binding energy of the lowest pair, eV": {"r²SCAN": -0.53, "PBEsol": -0.5, "RPBE": -0.45, "optB86b-vdW": -0.47}, "activation energy at a fixed concentration of vacancies, eV": {"r²SCAN": 4.94, "PBEsol": 5.06, "RPBE": 4.77, "optB86b-vdW": 4.9}, "r²SCAN binding energy of a pair 5.49 Å apart, eV": -0.53, "the path's highest hop that moves the guest": {"in which": "the guest moves 3.06 Å", "its top over the lowest pair, eV": {"r²SCAN": 1.3, "PBEsol": 1.3, "RPBE": 1.24, "optB86b-vdW": 1.28}}, "directions": "That barrier is for travel within the (0 0 1) plane or any equivalent. A vacancy that goes further than 5.8 Å from the guest wasn't tried, and might open more directions at that barrier.", "migration barrier in all three dimensions (an upper bound), eV": {"r²SCAN": 8.09, "PBEsol": 8.25, "RPBE": 7.72, "optB86b-vdW": 8.05}, "agreement": "r²SCAN, PBEsol, RPBE and optB86b-vdW put the migration barrier from 4.32 to 4.57 eV, a spread of 6% of r²SCAN's value."}, "rates": {"about": "Each is log₁₀ of a rate in s⁻¹, as ν exp(−E/kT) with that functional's energy. ν is 4.9 THz, the frequency in a sine-shaped well of the limiting hop's r²SCAN height, length and mass. That leaves out the entropy and the number of equivalent hops, which can add two or more decades, and an error of 0.1 eV is 0.75 decades at 400 °C.", "one pair's passages over the highest saddle": {"100 °C": {"r²SCAN": -46.9, "PBEsol": -49.0, "RPBE": -45.6, "optB86b-vdW": -47.2}, "400 °C": {"r²SCAN": -20.3, "PBEsol": -21.5, "RPBE": -19.6, "optB86b-vdW": -20.5}, "800 °C": {"r²SCAN": -8.0, "PBEsol": -8.8, "RPBE": -7.6, "optB86b-vdW": -8.1}}}, "the lowest form, in r²SCAN": {"form": "The guest is on a site of Zr, 0.01 Å from its centre. Empty site: Zr (5.5 Å from the guest).", "guest's nearest atoms' distances, Å": {"B": [2.52, 2.52, 2.52, 2.52, 2.53, 2.53, 2.53, 2.53, 2.53, 2.53, 2.54, 2.54], "Zr": [3.14, 3.14, 3.15, 3.16, 3.16, 3.16]}, "guest's Bader charge, e": 0.88, "guest's Bader volume, Å³": 3.1, "guest's moment, μB": 0.0, "relaxation volume, Å³": -6.1, "atoms around the guest (x y z from it, Å)": "B -1.56 -0.90 -1.76; B -1.56 -0.90 1.76; B 1.56 -0.90 -1.76; B 1.56 -0.90 1.76; B 1.57 0.92 -1.76; B 1.57 0.92 1.76; B -1.57 0.92 -1.76; B -1.57 0.92 1.76; B 0.00 1.82 -1.76; B 0.00 1.82 1.76; B 0.00 -1.82 -1.78; B 0.00 -1.82 1.78; Zr 3.14 0.01 0.00; Zr -3.14 0.01 0.00; Zr 1.56 -2.74 0.00; Zr -1.58 2.74 0.00; Zr -1.56 -2.75 0.00; Zr 1.58 2.74 0.00"}, "the highest saddle, in r²SCAN": {"on a hop in which": "an atom of Zr moves 3.07 Å", "that atom's nearest atoms' distances, Å": {"B": [2.17, 2.17, 2.41, 2.41, 2.66, 2.66, 2.66, 2.67], "Li": [2.61]}, "guest's nearest atoms' distances, Å": {"B": [2.28, 2.28, 2.41, 2.41, 2.41, 2.41, 2.7, 2.71, 2.71, 2.71], "Zr": [2.61, 2.82, 2.82]}, "guest's Bader charge, e": 0.85, "guest's Bader volume, Å³": 2.9, "guest's moment, μB": 0.0, "relaxation volume, Å³": -1.7, "atoms around the guest (x y z from it, Å)": "B 1.23 0.71 1.78; B 1.23 0.71 -1.79; B -0.34 1.59 1.78; B -0.34 1.59 -1.78; B 1.21 -1.10 1.78; B 1.21 -1.10 -1.78; Zr -2.26 -1.31 0.00; B -1.93 0.64 1.78; B -1.93 0.64 -1.78; B -0.40 -2.00 1.78; B -0.40 -2.00 -1.79; Zr 1.23 2.53 0.00; Zr 2.81 -0.20 0.00; B -1.93 -1.12 2.13; B -1.93 -1.12 -2.14; Zr -1.93 2.42 0.00; Zr 1.13 -2.89 0.00"}, "path": {"about": "Energies here are r²SCAN's with the quicker settings, over form A, which is the lowest with the final ones. These hops can be repeated without end, and each round advances the guest by 1.58 Å along [1 1 0] on average.", "forms": {"A": {"energy, eV": 0.0, "form": "The guest is on a site of Zr, 0.01 Å from its centre. Empty site: Zr (5.5 Å from the guest)."}, "B": {"energy, eV": 0.07, "form": "The guest is on a site of Zr, 0.05 Å from its centre. Empty site: Zr (3.1 Å from the guest)."}}, "hops": [{"from": "B", "to": "B", "in which": "an atom of Zr moves 3.07 Å", "top, eV": 4.39}, {"from": "B", "to": "B", "in which": "the guest moves 3.06 Å", "top, eV": 1.27}]}, "notes_on_the_results": {"doubts": ["With the quicker settings r²SCAN also found a structure 0.12 eV under the lowest pair, in which the defect has come apart or disordered the host. It isn't counted.", "In r²SCAN the guest and a vacancy on the Zr sites still repel by 0.53 eV when 5.49 Å apart. If that comes from the cell's size, that site's solution, binding and activation energies are off by up to as much."]}, "run_times": ["r²SCAN relaxation of the perfect supercell, in our DFT code (192 atoms): 78 s on 16 vCPUs (AMD EPYC).", "r²SCAN single points at the full cutoff, on the fine mesh with a search for lower electronic states, and on the coarse mesh, in our DFT code, 8 runs (191 to 192 atoms): 547 to 1,271 s each on 16 vCPUs (AMD EPYC, Intel Xeon).", "single points in PBEsol, RPBE, optB86b-vdW, in our DFT code, 4 runs (191 to 192 atoms): 275 to 2,006 s each on 8 vCPUs (AMD EPYC, Intel Xeon).", "relaxations of a reference crystal or molecule in each functional, in our DFT code, 8 runs (2 to 36 atoms): 6 to 49 s each on 8 vCPUs (AMD EPYC).", "a search for forms and paths with the learned potential PET-OMat-S 1.0, which only proposes structures (191 atoms): 1,549 s on 8 vCPUs (Intel Xeon).", "a stretch of the search for the lowest path, which is many r²SCAN relaxations and elastic bands, in our DFT code (191 atoms): 1,882 s on 16 vCPUs (AMD EPYC).", "a search for single sites' forms with the learned potential PET-OMat-S 1.0, which only proposes structures, 2 runs (191 to 192 atoms): 134 to 496 s each on 4 vCPUs (Intel Xeon).", "r²SCAN relaxations of one site, in our DFT code, 2 runs (191 to 192 atoms): 77 to 81 s each on 8 vCPUs (AMD EPYC)."]}